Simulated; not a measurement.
{"formula": "Ag3Sn", "space_group": "Cmcm", "property": "Bader charges", "method": {"name": "r²SCAN, with Bader's analysis of the density", "program": "our DFT code", "known_error": "In our tests on over 100 crystals, our DFT code's and VASP's mean charges of an element differed by 0.01 e in the median, and by about 0.3 e at most, in perchlorates, where our DFT code's match a calculation with all the electrons."}, "notes": ["A Bader charge is not an oxidation state: in a salt it's usually smaller, and in an alloy it also counts how the atoms share the space.", "Our own script averages the atoms' charges, and gives any maximum of the density on a bond between two like atoms of a non-metal or metalloid to those atoms.", "Electrons between the atoms, as in an electride, count as an atom's unless the density has a maximum there.", "The values leave out spin–orbit coupling.", "The remaining notes are on the crystal's structure and ground state.", "r²SCAN puts grey tin, the reference for Sn, about 0.1 eV per atom too far below white tin, the metal (against the real difference in Mehl et al., arXiv:2010.07168). So a metal's formation energy can be about 0.1 eV too high for each Sn atom, as our fit to measured intermetallics also finds, with a wide scatter. That changes its energy above the hull only where elemental Sn is a competing phase."], "values": {"mean_charges_e": {"Ag": -0.08, "Sn": 0.25}, "mean_basin_volumes_Å3": {"Ag": 18.1, "Sn": 20.9}}, "structure": {"cell": {"a": 6.009, "b": 41.705, "c": 4.808}, "sites": [["Ag", "4c", 0, 0.0406, 0.25], ["Ag", "4c", 0, 0.1658, 0.25], ["Ag", "4c", 0, 0.2907, 0.25], ["Ag", "4c", 0, 0.4159, 0.25], ["Ag", "8g", 0.2445, 0.9795, 0.25], ["Ag", "8g", 0.2497, 0.2297, 0.25], ["Ag", "8g", 0.2496, 0.3547, 0.25], ["Ag", "8g", 0.2497, 0.1048, 0.25], ["Sn", "4c", 0, 0.5417, 0.25], ["Sn", "4c", 0, 0.6666, 0.25], ["Sn", "4c", 0, 0.7916, 0.25], ["Sn", "4c", 0, 0.9164, 0.25]], "relaxed_in": "r²SCAN", "starting_structure": "a guess, made by putting other elements into another crystal's structure, and relaxing or resizing it with learned potentials"}, "ground_state": {"method": "r²SCAN", "program": "our DFT code", "energy_above_hull_meV_per_atom": 18, "magnetic_order": "none"}, "run_times": {"this_property": ["Our DFT code, r²SCAN single point with Bader charges (32 atoms, 140 k-points): 64 s on 16 vCPUs (AMD EPYC)."]}}